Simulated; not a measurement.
{"formula": "CoSbSe", "space_group": "Pmn2_1", "property": "optical response and colour of a metal", "method": {"name": "r²SCAN", "program": "dft", "known_error": "In our tests on 21 metals, its reflectance near 633 nm missed the measured one by 4 percentage points in the median, but by 19 to 28 in copper, TiN and AuAl₂, and in an earlier test by 38 in VN."}, "notes": ["The spectrum is that of independent particles, without local fields or spin–orbit coupling. The free electrons' damping isn't calculated, but taken as 0.1 eV. The transitions between bands are smeared by 0.1 eV, and their lifetimes, which would smooth peaks and dips, are left out.", "A reflectance is a flat surface's at normal incidence, and the colour is that of its mirror reflection in daylight. They and ε are means over polarisations. The film is free-standing and has that mean ε, and the sunlight is AM1.5G. The sphere is far smaller than the wavelength, and a value for a range is a mean over photon energy."], "caution": "Some of these results are doubtful; see the notes after them.", "values": {"unscreened_plasma_energy_of_free_electrons_eV": null, "polarisation_of_plasmon_and_onset": "none, as they are those of the mean ε", "lowest_plasmon_eV": null, "interband_onset_eV": 0.7, "reflectance_percent": {"450 nm": 49, "550 nm": 49, "633 nm": 51, "650 nm": 52}, "permittivity_at_633_nm": {"ε1": 18, "ε2": 23}, "interband_ε2": {"0.5 eV": 0.08, "0.75 eV": 1.2, "1 eV": 3.3, "1.25 eV": 7.8, "1.5 eV": 17, "2 eV": 23, "3 eV": 19, "5 eV": 11}, "colour_CIELAB": {"L*": 76, "a*": 1, "b*": 0, "C*": 1}, "sunlight_absorbed_by_an_opaque_piece_percent": 52, "daylight_through_a_10_nm_film_percent": 20, "width_of_hyperbolic_range_eV": 0.0, "absorption_of_a_small_sphere_in_water_um2_per_um3": {"400 to 700 nm": 8.0, "700 to 1350 nm": 1.5}, "mean_interband_ε2_from_800_to_2500_nm": 5.7}, "structure": {"cell": {"a": 3.717, "b": 5.009, "c": 5.981}, "sites": [["Co", "2a", 0, 0.2342, 0], ["Sb", "2a", 0, 0.4699, 0.3668], ["Se", "2a", 0, 0.0393, 0.6338]], "relaxed_in": "r²SCAN", "starting_structure": "a calculated one from the Open Quantum Materials Database"}, "ground_state": {"method": "r²SCAN", "program": "dft", "energy_above_hull_meV_per_atom": 0, "magnetic_order": "none"}, "notes_on_the_results": {"notes": ["In this method it is a semimetal, whose few free carriers depend on how the Fermi level is smeared. Their plasma energy comes out about 1.0 eV (1.2 along a, 0.9 along b and 1.0 along c), which is too rough to count as a value, and the plasmon gets none either.", "Up to 8 eV, the mean ε₂ of the transitions between bands has a local peak of 23 at 2.0 eV. It first reaches 1 at 0.70 eV.", "At 633 nm, depending on the polarisation, it reflects 51% along a, 51% along b and 53% along c, a contrast of 2 points.", "The absorption of a small sphere of it in water has no strong, clear peak between 0.5 and 5 eV, but rises to 53 μm² per μm³ by 5 eV. The sphere's plasmon needs ε₁ near −3.5 and a small ε₂.", "From 5.96 eV to 6.54 eV, ε₁ is negative for one polarisation and positive for another, and that is the widest of several such stretches. But to count as hyperbolic it has to be larger in size than ε₂ in both, and no such range is 0.05 eV wide. Within that stretch it comes nearest at 6.20 eV, where ε is 1.1 + 5.2i along a, −3.5 + 5.0i along b and −1.6 + 3.9i along c."]}, "run_times": {"this_property": ["r²SCAN single point with independent-particle optics (6 atoms, 480 k-points, 240-point k-mesh for the optics, 93 bands, k·p interpolation between the k-points): 66 s on 4 vCPUs (AMD EPYC)."]}}